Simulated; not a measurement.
{"formula": "La4Bi2O9", "space_group": "P1", "property": "point defect", "of": {"defect": "V on La's site", "site": ["La", "1a", 0, 0, 0]}, "method": {"name": "r²SCAN supercell at one k-point, searched from several starting structures in PBEsol, corrected for its size, and set against HSE06's band edges", "program": "VASP 6.6.1, with our DFT code for the band edges and the permittivity, and pydefect 0.10.1 for the correction", "known_error": "Twenty-nine levels of Ti to Cu, nearly all in tetrahedral semiconductors, were 0.2 eV from measured ones on average, but both in gaps of over 3.5 eV were 0.8 too high; formation energies were 0.5 eV off for Schottky and Frenkel pairs, nearly all in halides, and a like calculation of neutral oxygen vacancies was 0.8 eV off."}, "notes": ["Charges from +2 to −4 were calculated, in a supercell of 60 atoms whose images lie 10.6 Å apart. There, at one mean-value k-point, away from Γ, VASP relaxed 38 defect structures with PBEsol, and then, with r²SCAN, the best at each charge that the defect held. A relaxation stops, often at its first step in the second functional, once it is predicted to gain under 4 meV more in the first or 8 meV in the second, and that gain is counted. One that runs out of steps may have up to 50 meV left. The size correction (after Kumagai and Oba) uses a static permittivity of 11 to 25 by axis. Of two sites it is on the one that is lowest at a charge of +2, by 0.06 eV in PBEsol. Its other charges were started only there, and on another site its levels may differ. Of the four sites that La has, only three were calculated.", "The band edges are HSE06's, by our DFT code, 3.6 eV apart. Aligned by the mean electrostatic potential, HSE06's valence-band top lies 0.43 eV below r²SCAN's, and its conduction-band bottom 0.29 eV above r²SCAN's, whose gap is 2.89 eV with the supercell's settings. These values leave out spin–orbit coupling, which narrows the ground state's gap by 0.13 eV. Unless it is said below, a deep level stays put while those edges move, so its depth changes by that edge's shift.", "Only the nearest neighbours are listed, so longer bonds may be left out.", "The remaining notes are on the crystal's structure and ground state.", "With spin–orbit coupling a gap in r²SCAN is usually too narrow, so it needn't be nearer the real one than the gap without."], "caution": "Some of these results are doubtful; see the notes after them.", "structure": {"cell": {"a": 5.815, "b": 5.842, "c": 9.325, "alpha": 108.78, "beta": 93.94, "gamma": 92.45}, "sites": [["La", "1a", 0, 0, 0], ["La", "1a", 0.0092, 0.3597, 0.723], ["La", "1a", 0.0465, 0.6783, 0.3611], ["La", "1a", 0.5638, 0.4941, 0.0176], ["Bi", "1a", 0.4609, 0.8434, 0.7441], ["Bi", "1a", 0.6219, 0.0811, 0.3179], ["O", "1a", 0.1668, 0.598, 0.5796], ["O", "1a", 0.2702, 0.1703, 0.8591], ["O", "1a", 0.2928, 0.7077, 0.9003], ["O", "1a", 0.3832, 0.7468, 0.2599], ["O", "1a", 0.7608, 0.6578, 0.844], ["O", "1a", 0.7666, 0.1747, 0.8648], ["O", "1a", 0.8241, 0.8332, 0.1748], ["O", "1a", 0.837, 0.3302, 0.2028], ["O", "1a", 0.8519, 0.0498, 0.4926]], "relaxed_in": "r²SCAN", "starting_structure": "a calculated one from the Materials Project"}, "values": {"stable_charges": null, "transition_levels": null}, "ground_state": {"method": "r²SCAN", "program": "our DFT code", "energy_above_hull_meV_per_atom": 96, "magnetic_order": "none"}, "notes_on_the_results": {"notes": ["The defect's levels aren't settled, since at a charge of 0, −2, −3 and −4 the whole cell rearranged. Started from the same rearrangement, the perfect supercell gains nothing that matters in PBEsol, so the rearrangement is the defect's own, and reaches too far for this cell.", "The study goes on without counting those runs of the defect, so none of the numbers below is settled. That leaves no calculated state at a charge of −3 and −4, though one there may be stable. It may lie far lower, so any formation energy below may be far too high, and any charge beyond those that were calculated is a guess. As the Fermi level rises through the gap, the defect's charge goes from +2 to +1, then 0, then −1, then −2. (+2/+1) lies 1.86 eV above the valence-band top and 1.75 eV below the conduction-band bottom. (+1/0) lies 2.49 eV above the valence-band top and 1.12 eV below the conduction-band bottom. (0/−1) lies 2.64 eV above the valence-band top and 0.97 eV below the conduction-band bottom. (−1/−2) lies 3.04 eV above the valence-band top and 0.56 eV below the conduction-band bottom.", "At a charge of +2, it has 5 O at 1.69 to 2.15 Å, where La had 6 O at 2.28 to 2.50 Å (of which 1 O is now 3.23 Å away), and lies 0.6 Å off the site, and one O atom has moved 1.8 Å towards the defect's site. At a charge of +1, with one unpaired electron and 86% of the atoms' spin on one V, it has 5 O at 1.72 to 2.09 Å, where La had 6 O at 2.28 to 2.50 Å (of which 1 O is now 3.07 Å away), and lies 0.5 Å off the site, and one O atom has moved 1.9 Å off its site. At a charge of 0, with two unpaired electrons and 94% of the atoms' spin on one V, it has 5 O at 1.92 to 2.18 Å, where La had 6 O at 2.28 to 2.50 Å (of which 1 O is now 3.42 Å away), and lies 0.5 Å off the site. At a charge of −1, with one unpaired electron and 86% of the atoms' spin on one V, it has 5 O at 1.71 to 2.04 Å, where La had 6 O at 2.28 to 2.50 Å (of which 1 O is now 3.88 Å away), and lies 0.6 Å off the site, and one O atom has moved 2.0 Å off its site. At a charge of −2, it has 4 O at 1.72 to 1.76 Å, where La had 6 O at 2.28 to 2.50 Å (of which 2 O are now 3.38 to 3.44 Å away), and lies 0.3 Å off the site, and one O atom has moved 2.5 Å off its site.", "Formation energy, not settled: 2.05 eV with the Fermi level in mid-gap (−1.56 eV at the valence-band top and 1.25 eV at the conduction-band bottom), under the conditions of growth that favour the defect most, with chemical potentials, counted from the elements at 0 K, of −4.71 eV for V and −5.73 eV for La, in equilibrium with elemental Bi, solid La₂O₃ from the Materials Project, solid La₃Bi₅O₁₂ (structure by analogy) and solid LaVO₄ from the Materials Project. Where the energy is below zero, the defect would form until it had moved the Fermi level. These energies put the crystal 96 meV per atom above its competing phases of other formulas, so it is taken as level with them, which narrows the chemical potentials' range or fixes them.", "At a charge of +1 the defect can capture a hole from the valence-band top, which frees 1.86 eV. Its luminescence isn't settled, since its levels aren't, so these numbers are only for information. The atoms then move, by 3.5 amu^½ Å in mass-weighted distance, and give 1.05 eV to phonons, so the emission peaks at 0.81 eV. Of that relaxation, 0.37 eV is the correction for the cell's size, mostly for the ions' polarisation beyond it. The motion and its forces are only those within the cell. By the forces that set off that motion, the phonons' mean energy is 59 meV, and so the Huang–Rhys factor is 18. That makes the band 0.59 eV wide at half its height in the cold, and 0.65 eV at 300 K. The two states' parabolas cross 0.16 eV up, which is the classical barrier to capture without light. Any error in HSE06's gap passes into these energies.", "At a charge of 0, −2, −3 and −4 at least one starting structure didn't settle, or rearranged the whole cell, and is left out. It didn't settle on every site, so a lower one may have been missed. Where V has a partly filled d or f shell, its levels are less sure, since r²SCAN misplaces such a shell. Much of the conduction-band bottom lies on La, whose 4f levels r²SCAN misplaces, so the defect's levels are less sure than usual.", "These further numbers aren't settled. States at a charge of 0, −2, −3 and −4 aren't counted, since the whole cell rearranged. If they are counted, then by r²SCAN's own states, at +2, +1, 0, −1, −2, −3 and −4, (+2/0) lies 1.77 eV above the valence-band top, (0/−2) lies 1.33 eV below the conduction-band bottom, (−2/−4) lies 0.11 eV below the conduction-band bottom and the uncounted state at a charge of −3 misses being stable by 0.14 eV. The formation energy in mid-gap is then 1.98 eV, under the conditions of growth that favour the defect most.", "The remaining notes are on the crystal's structure and ground state.", "The crystal's relaxation moved far from the starting structure.", "Without spin–orbit coupling, a wide gap in r²SCAN of an oxide of Bi is typically within about 10% of the measured edge of absorption."]}, "run_times": {"this_property": ["Our DFT code, r²SCAN single point (15 atoms, 36 k-points): 20 s on 4 vCPUs (Intel Xeon 6975P-C).", "Our DFT code, HSE06 single point with band energies (15 atoms, 36 k-points, bands at 3 k-points): 2.9 min on 16 vCPUs (AMD EPYC).", "Our DFT code, r²SCAN single point with band energies (15 atoms, 75 k-points, bands at 4 k-points): 68 s on 4 vCPUs (Intel Xeon Platinum 8124M).", "Our DFT code, r²SCAN DFPT Γ-point phonons, permittivity and Born charges with their ground state (15 atoms, 36 k-points, further k-points of its own for the field's response): 65 s on 16 vCPUs (AMD EPYC).", "pydefect, finite-size charge corrections, 44 runs: 1 to 3 s each on 4 vCPUs (AMD EPYC), summing to 1.7 min.", "Its runs, timed or not, include those on the perfect crystal, and any on an element, but not those behind its hull of competing phases."]}}